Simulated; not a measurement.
{"formula": "HoIr2", "space_group": "Fd-3m", "property": "surface energy and work function", "of": {"face": "(1 0 0)", "termination": "half a plane of Ho, with 2 Ir at 0.94 Å beneath it as cut"}, "method": {"name": "r²SCAN on a slab", "program": "our DFT code", "known_error": "In our r²SCAN tests, work functions were 0.2 eV too low on average and up to 0.7 (37 faces of 16 crystals), and five elements' mean surface energies within 21% of measurement; compounds' are untested."}, "notes": ["The surface stress is rough: in our test on one face of a metal, it went from 0.8 to 1.9 N/m with the mesh and the thickness.", "The cut leaves half of one plane on each side, and a face that ends in a whole plane can have very different values.", "The cut breaks 35.5 Ho–Ir (3.11 Å), 14.2 Ir–Ir (2.65 Å) and 7.1 Ho–Ho (3.25 Å) bonds per nm², for the two new faces together.", "The slab is bare and stoichiometric. A learned potential (PET-OMat) chose its cut and starting positions, from which r²SCAN relaxed it. A reconstruction may have been missed, and no other thickness was tried.", "The values leave out spin–orbit coupling.", "The remaining notes are on the crystal's structure and ground state.", "Ho is calculated as trivalent, with its 4f electrons held in the core, so their moment and levels are left out. Its PAW file is pslibrary's, regenerated with an added f projector that was set by agreement with VASP.", "The ground state's values with spin–orbit coupling are our DFT code's without it, plus the changes that VASP finds in r²SCAN, since our DFT code can't add it with our PAW files that hold 4f electrons in the core."], "structure": {"origin_choice": 2, "cell": {"a": 7.507}, "sites": [["Ho", "8a", 0.125, 0.125, 0.125], ["Ir", "16d", 0.5, 0.5, 0.5]], "relaxed_in": "r²SCAN", "starting_structure": "a measured one from the Crystallography Open Database", "slab": {"atoms": 48, "thickness_A": 15.0, "surface_cell": {"a": 7.51, "b": 7.51, "gamma": 90.0}}}, "values": {"surface_energy_J_per_m2": 2.15, "work_function_eV": 3.89, "tensile_surface_stress_averaged_over_directions_N_per_m": 1.9, "outer_atoms_move_out_from_slab_middle_A": {"Ho": -0.22}}, "ground_state": {"method": "r²SCAN", "program": "our DFT code", "energy_above_hull_meV_per_atom": 0, "magnetic_order_without_4f_moments": "none"}, "notes_on_the_results": {"notes": ["Another cut of this face gives 2.26 J/m², as the mean of its two sides.", "Another cut of this face gives 2.22 J/m².", "The remaining notes are on the crystal's structure and ground state.", "Spin–orbit coupling takes the ground state's density of states at the Fermi level from 0.52 to 0.64 per eV per atom."]}, "run_times": {"this_property": ["The learned potential PET-OMat, first guess at the structure, which DFT may not use (6 atoms): 10 s on 4 vCPUs (Intel Xeon).", "The learned potential PET-OMat, screening and relaxations of candidate slabs, 3 runs (at most 112 atoms): from 31 s (1 face) to 99 s (7 faces) on 16 vCPUs (AMD EPYC), summing to 3.0 min.", "Our DFT code, r²SCAN relaxation in a fixed cell, 8 runs (cell with vacuum): from 27 s (48 atoms, 25 k-points, 6 steps) to 3.7 min (48 atoms, 28 k-points, 5 steps) on 16 vCPUs, summing to 13 min.", "Our DFT code, r²SCAN single point, 12 runs: from 42 s (24 atoms, 121 k-points, cell with vacuum) to 4.1 min (48 atoms, 66 k-points, cell with vacuum) on 16 vCPUs, summing to 24 min.", "Our DFT code, r²SCAN single point, 3 runs (6 atoms): from 58 s (1,815 k-points) to 1.8 min (1,914 k-points) on 4 vCPUs (Intel Xeon), summing to 3.9 min.", "Together these used 11 vCPU-hours.", "These runs were for 8 cuts of its faces together."]}}